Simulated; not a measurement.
{"formula": "V4ZnGa3", "space_group": "Pmna", "property": "Bader charges", "method": {"name": "r²SCAN, with Bader's analysis of the density", "program": "our DFT code", "known_error": "In our tests on over 100 crystals, our DFT code's and VASP's mean charges of an element differed by 0.01 e in the median, and by about 0.3 e at most, in perchlorates, where our DFT code's match a calculation with all the electrons."}, "notes": ["Sites are numbered by element in the order of the structure's list, and are given only where an element's atoms differ by 0.05 e or more.", "A Bader charge is not an oxidation state: in a salt it's usually smaller, and in an alloy it also counts how the atoms share the space.", "Our own script averages the atoms' charges, and gives any maximum of the density on a bond between two like atoms of a non-metal or metalloid to those atoms.", "Electrons between the atoms, as in an electride, count as an atom's unless the density has a maximum there.", "The remaining notes are on the crystal's structure and ground state.", "r²SCAN can give a metal moments that are too large, or that the real one lacks, and can choose the wrong order."], "caution": "The crystal's structure or ground state is in some doubt; see the notes after the results.", "structure": {"cell": {"a": 7.85, "b": 5.32, "c": 5.333}, "sites": [["V", "2a", 0, 0, 0], ["V", "2c", 0.5, 0.5, 0], ["V", "4g", 0.25, 0.2609, 0.25], ["Zn", "2b", 0.5, 0, 0], ["Ga", "2d", 0, 0.5, 0], ["Ga", "4g", 0.25, 0.7593, 0.25]], "relaxed_in": "r²SCAN", "starting_structure": "a calculated one from the Alexandria database"}, "values": {"mean_charges_e": {"V": 0.61, "Zn": -0.46, "Ga": -0.66}, "charges_of_unlike_sites_e": {"V1": 0.6, "V2": 0.54, "V3": 0.65, "Ga1": -0.59, "Ga2": -0.7}, "mean_basin_volumes_Å3": {"V": 12.0, "Zn": 14.6, "Ga": 16.3}}, "ground_state": {"method": "r²SCAN", "program": "our DFT code", "energy_above_hull_meV_per_atom": 72, "magnetic_order": "ferrimagnetic"}, "notes_on_the_results": {"notes": ["The remaining notes are on the crystal's structure and ground state.", "In its magnetic order, a distortion shifts atoms by up to 0.04 Å, which is averaged out in the structure that is given."]}, "run_times": {"this_property": ["Our DFT code, r²SCAN single point with Bader charges (32 atoms, 210 k-points, spin-polarised): 2.1 min on 16 vCPUs (AMD EPYC)."]}}